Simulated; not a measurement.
{"formula": "ZnSn2Se4", "space_group": "C2", "property": "electric field gradients and quadrupole couplings", "method": {"name": "r²SCAN+rVV10", "program": "dft", "known_error": "In our tests on 74 crystals, 83 quadrupole couplings of various elements lay typically 10% from the measured ones, and within 25% four times in five, though small ones can be far off."}, "notes": ["The gradients are for atoms at rest. Vzz is the tensor's principal value of largest size. A coupling is the size of eQVzz/h, for the isotope's tabulated quadrupole moment Q (Stone, IAEA, INDC(NDS)-0833, 2021). A site's number counts its element's sites in the structure's order.", "Spin–orbit coupling is left out, which can move the gradients at and beside Sn. In our tests it moved some heavy elements' by next to nothing, and Bi's in Bi₂Se₃ by over half."], "caution": "Some of these results are doubtful; see the notes after them.", "structure": {"cell": {"a": 8.092, "b": 9.977, "c": 6.256, "beta": 127.75}, "sites": [["Zn", "2a", 0, 0, 0], ["Sn", "2b", 0, 0.2877, 0.5], ["Sn", "2b", 0, 0.749, 0.5], ["Se", "4c", 0.2312, 0.8726, 0.9487], ["Se", "4c", 0.2304, 0.0944, 0.4684]], "relaxed_in": "r²SCAN+rVV10", "starting_structure": "a calculated one from the Alexandria database"}, "values": {"sites": {"Zn": {"Vzz_1e21_V_per_m2": -2.83, "asymmetry": 0.68, "Vzz_axis": "at 34° to its shortest bond (to Se)", "isotope": "67Zn", "quadrupole_coupling_size_MHz": 8.34, "highest_NQR_line_MHz": 2.33}, "Sn1": {"Vzz_1e21_V_per_m2": -4.68, "asymmetry": 0.36}, "Sn2": {"Vzz_1e21_V_per_m2": -4.73, "asymmetry": 0.59}, "Se1": {"Vzz_1e21_V_per_m2": 33.1, "asymmetry": 0.49}, "Se2": {"Vzz_1e21_V_per_m2": -20.0, "asymmetry": 0.88}}}, "ground_state": {"method": "r²SCAN+rVV10", "program": "dft", "energy_above_hull_meV_per_atom": 112, "magnetic_order": "none"}, "notes_on_the_results": {"notes": ["Where the asymmetry is near 1, Vzz's sign and axis say little.", "The remaining notes are on the crystal's structure and ground state.", "In r²SCAN+rVV10, a gap as narrow as this crystal's is often half the real one, or less."]}, "run_times": {"this_property": ["r²SCAN+rVV10 single point with electric field gradients (7 atoms, 192 k-points): 23 s on 4 vCPUs (AMD EPYC)."]}}